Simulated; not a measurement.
{"step": "Al(EtCp)Cl* → AlCl* + (EtCp)*", "abbreviations": {"EtCp": "ethylcyclopentadienyl, C7H9"}, "face": "IrAl(110)", "about": "Part of a network of reactions for the thermal atomic layer deposition of IrAl on itself. The slab was cut from the crystal at rev-vdW-DF2's lattice (a = 3.006 Å), and is 6.5 Å thick, with its lowest 50% of atoms held and Al and Ir outermost. In rev-vdW-DF2 it had the lowest surface energy, by only 1 to 3%, of 8 endings of 5 low-index faces that aren't polar, each in its smallest cell, at chemical potentials midway between those of the film's equilibria with its two neighbouring solids. In rev-vdW-DF2's tests of this slab with Cl, CO and an adatom, a finer k-mesh than the energies' moved an energy of adsorption by up to 0.04 eV (2.2%), a wider cell (where the site was the same) by 0.02 eV (1.0%), and more held layers by 0.08 eV (4.1%), where the percentages are of those energies' mean size.", "method": "Plane-wave PAW DFT in our DFT code. rev-vdW-DF2 made the structures and vibrations, from starts that learned potentials proposed, and r²SCAN+rVV10, optB88-vdW and RPBE are single points on those structures. optB88-vdW is close kin to rev-vdW-DF2, so their agreement shows little, and RPBE has no dispersion, so it binds large fragments too weakly. A star marks what is adsorbed. Each fragment is alone in its cell on a clean face, where a film that grows is crowded and rough. Energies are electronic, with no zero-point energy unless they say so. The slab is Al32Ir32, with its lowest 32 atoms held, in a cell of 1.02 nm² by 25 Å, with a dipole correction. Its k-mesh is 2×2 shifted for structures and 3×3 for energies, which are extrapolated from a Gaussian smearing of 0.2 eV. Each energy had a search for lower electronic states. rev-vdW-DF2's also tested for a magnet, and the other methods have spin only where it found one. Wavenumbers are with the slab held still, so by the reduced mass the stretch of a bond to one of its atoms is too low, by up to about half where that atom is much the lighter. Reactants and products are each at their lowest found, and apart, from runs that aren't among those timed here. Atoms count as bonded within 1.22 times the sum of their covalent radii plus 0.1 Å, and hollows of different stacking aren't told apart.", "search": "The learned potential PET-MAD began 32 scans, and refined the lowest, which it also tried at 24 other places. Another learned potential climbed from 32 copies of the lowest tops. DFT tried 2 of the lowest paths, and a lower one may exist. Moves between sites and conformers are taken to be faster than the step. One calculator jumped between all these structures, which is the likely cause of any warning on its trajectory's energy.", "known_errors": ["Against 15 barriers of small molecules on Ru, Rh, Ir and NiAl, derived from measurements (three are those of functionals that match molecular beams, one of them RPBE), the mean absolute error was 0.41 eV (46% of the mean size) in rev-vdW-DF2, 0.50 (55%) in r²SCAN+rVV10, 0.35 (39%) in optB88-vdW and 0.16 (18%) in RPBE. On average rev-vdW-DF2 put the 7 from the gas 0.56 eV (77%) too low, the 5 splittings on the surface 0.29 eV (31%) too low and the 3 recombinations 0.28 eV (22%) too high. In rev-vdW-DF2, 29 differences between them of over 0.2 eV (0.87 on average) were 58% off, and 86% had the right sign. So rev-vdW-DF2 missed our pass mark (0.2 eV and 25%, with differences under 50% off and 85% right in sign). RPBE met it. Trends between faces are barely tested. No measured case had a halogen, a precursor or a large ligand, or was on Mo or a silicide.", "In all 26 whole reactions that were checked against tabulated enthalpies (of metal halides, carbonyls and RuO₄), all four methods put the way from the gaseous precursor to the film too far uphill, by a mean 1.6 to 1.9 eV a molecule (47% to 57% of the mean size). Their spread doesn't show this error, and how it's shared among the steps is unknown.", "A random 162 steps were searched again on PET-MAD alone, about three times as hard and from another seed. In rev-vdW-DF2 its top was over 0.1 eV lower (about 14% of a typical barrier) in 24, and that much higher in 11. Only 10 of the lower ones were converged saddles that lead to the products, and those were at most 0.5 eV lower.", "As a test of the program alone, VASP made r²SCAN+rVV10 single points on the same structures for 1099 steps of smaller fragments without spin. Its barriers differed from our DFT code's by a mean 0.004 eV (0.6% of their mean size), and by at most 0.03."], "outcome": "The top is a saddle that was converged on DFT's forces, with a negative curvature along its mode. DFT relaxations from its two sides gave the structures before and after it. Those could stop at 0.05 eV/Å, so either may be a shelf and no true minimum.", "top_above_the_reactants_eV": {"rev-vdW-DF2": 0.27, "r²SCAN+rVV10": 0.37, "optB88-vdW": 0.2, "RPBE": 0.22, "range": "0.17 eV, 64% of their mean size (0.17 eV without RPBE)"}, "reaction_energy_eV": {"rev-vdW-DF2": 0.1, "r²SCAN+rVV10": 0.22, "optB88-vdW": 0.02, "RPBE": -0.08, "range": "0.30 eV, 286% of their mean size (0.20 eV without RPBE)", "signs": "differ, but only by RPBE's"}, "rates": {"about": "By transition-state theory, at kT/h over the highest in free energy of the top and the two sides, with no tunnelling, diffusion or count of equivalent paths. Where two fragments meet, a constant is per site, and is to be multiplied by both coverages. The adsorbate's atoms vibrate harmonically on a rigid slab, with imaginary modes and those under 50 cm⁻¹ raised to that, which understates the entropy of what is loosely bound.", "°C": [200, 300, 400], "forward": {"rev-vdW-DF2_zero_point_change_to_the_top_eV": -0.03, "rev-vdW-DF2_prefactor_over_the_top_at_300_°C_per_s": "8.2e+12", "log10_rate_constant_per_s": {"rev-vdW-DF2": [10.2, 10.7, 11.1], "r²SCAN+rVV10": [9.2, 9.9, 10.4], "optB88-vdW": [11.0, 11.4, 11.6], "RPBE": [10.8, 11.2, 11.5], "range": [1.8, 1.5, 1.2], "range_without_RPBE": [1.8, 1.5, 1.2]}}, "backward": {"rev-vdW-DF2_zero_point_change_to_the_top_eV": -0.01, "rev-vdW-DF2_prefactor_over_the_top_at_300_°C_per_s": "1.2e+12", "log10_rate_constant_per_s": {"rev-vdW-DF2": [10.4, 10.7, 10.9], "r²SCAN+rVV10": [10.6, 10.9, 11.1], "optB88-vdW": [10.4, 10.7, 10.9], "RPBE": [9.0, 9.6, 10.0], "range": [1.6, 1.3, 1.1], "range_without_RPBE": [0.2, 0.2, 0.2]}}}, "in_rev-vdW-DF2": {"apart": {"Al(EtCp)Cl*": "Al to 2 Al and 2 Ir; C to 1 Ir (×4); C to 1 Al", "AlCl*": "Al to 2 Al and 2 Ir", "(EtCp)*": "C to 1 Ir (×3)"}, "along_the_path": {"before": {"eV_against_the_top_on_the_structures_mesh": -0.23, "parting_Al1–C10_Å": 2.19, "bonded": "Al to 2 Al and 2 Ir; C to 1 Ir (×4); C to 1 Al"}, "top": {"eV_against_the_top_on_the_structures_mesh": 0.0, "parting_Al1–C10_Å": 2.46, "bonded": "Al to 2 Al and 2 Ir; C to 1 Ir (×3)"}, "after": {"eV_against_the_top_on_the_structures_mesh": -0.04, "parting_Al1–C10_Å": 3.0, "bonded": "Al to 2 Al and 2 Ir; C to 1 Ir (×3)"}}, "at_the_top": {"bonds_to_the_slab_Å": {"Al1–Ir(s)": [2.46, 2.51], "Al1–Al(s)": [2.72, 3.0], "C12–Ir(s)": [2.31], "C14–Ir(s)": [2.23], "C16–Ir(s)": [2.26]}, "own_bonds_Å": {"C2–C6": 1.53, "C6–C9": 1.5, "Al1–C10": 2.46, "C9–C10": 1.41, "C10–C12": 1.49, "C12–C14": 1.45, "C9–C16": 1.45, "C14–C16": 1.5, "Al1–Cl18": 2.14}, "bader_charge_e": 0.66, "bader_charges_e": {"Al1": 1.98, "C2": 0.02, "C6": 0.03, "C9": -0.03, "C10": -0.37, "C12": -0.11, "C14": -0.15, "C16": -0.11, "Cl18": -0.82}, "work_function_eV": {"clean": 5.22, "with_it": 4.62}, "d_band_centre_of_the_bonded_atoms_when_clean_eV": -1.69, "largest_move_of_a_slab_atom_Å": 0.18, "wavenumbers_cm-1": "95i 56 69 83 88 125 137 153 188 198 214 235 260 350 368 446 517 570 583 607 707 742 767 828 851 898 911 949 960 973 1034 1044 1050 1126 1182 1229 1258 1284 1310 1337 1364 1407 1420 1444 1449 2809 2926 2939 2992 3018 3019 3024 3058 3085", "structure_Å": "Al1 0.00 0.00 1.78; C2 0.76 -4.67 3.56; H3 -0.16 -5.06 4.01; H4 0.98 -5.29 2.67; H5 1.58 -4.82 4.28; C6 0.59 -3.20 3.19; H7 -0.27 -3.08 2.50; H8 0.30 -2.61 4.08; C9 1.80 -2.55 2.59; C10 2.02 -1.15 2.57; H11 1.60 -0.51 3.36; C12 3.42 -0.91 2.12; H13 3.99 -0.07 2.51; C14 4.03 -2.21 1.92; H15 5.03 -2.44 2.31; C16 2.94 -3.24 2.03; H17 3.20 -4.21 2.45; Cl18 -0.83 0.47 3.70; Al(s) -1.98 1.32 -0.04; Al(s) 1.51 -1.18 -0.16; Ir(s) -1.07 -1.15 -0.17; Ir(s) 0.66 1.31 -0.19; Ir(s) 4.08 -1.21 -0.07; Ir(s) 2.40 -3.61 -0.13"}}, "doubts": ["Some of these results are doubtful; see the notes after them."], "notes_on_the_results": {"doubts": ["Al(EtCp)Cl* has a ring that lies on the slab, and holds its Al by only one carbon, so it's well on the way to splitting."]}, "run_times": ["a search for a fragment's poses with the learned potential PET-MAD (82 atoms): 894 s on 16 vCPUs (Intel Xeon).", "a search for a step's saddles with the learned potential PET-MAD (82 atoms): 534 s on 16 vCPUs (AMD EPYC).", "rev-vdW-DF2 search for a saddle and its ends in our DFT code, with the learned potential PET-MAD choosing the steps, 2 runs (82 atoms): 287 to 299 s each on 16 vCPUs (AMD EPYC, Intel Xeon).", "rev-vdW-DF2 relaxation of a slab in our DFT code (64 atoms): 18 s on 16 vCPUs (AMD EPYC).", "rev-vdW-DF2 single point on a slab in our DFT code, with a search for lower electronic states, 3 runs (64 to 82 atoms): 13 to 220 s each on 16 vCPUs (AMD EPYC).", "r²SCAN+rVV10 single point on a slab in our DFT code, with a search for lower electronic states, 2 runs (64 to 82 atoms): 79 to 162 s each on 16 vCPUs (AMD EPYC).", "optB88-vdW single point on a slab in our DFT code, with a search for lower electronic states, 2 runs (64 to 82 atoms): 30 to 35 s each on 16 vCPUs (AMD EPYC).", "RPBE single point on a slab in our DFT code, with a search for lower electronic states, 2 runs (64 to 82 atoms): 19 to 80 s each on 16 vCPUs (AMD EPYC, Intel Xeon).", "searches for saddles and their ends with a learned potential, and not DFT (82 atoms): 23 s on one shared H100.", "rev-vdW-DF2 force constants of an adsorbate by finite differences in our DFT code, 3 runs (82 atoms): 374 to 1,259 s each on 16 vCPUs (AMD EPYC, Intel Xeon)."]}